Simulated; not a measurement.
{"title": "H₂O breaking the Si–Ge dimer bond of (*GeH)(*Si)₂Si(OH), with a second H₂O as the proton's relay, on Si₀.₅Ge₀.₅(100)-(2×1), with one H on each dimer atom, at site 6", "sort": "cleavage of a dimer bond", "process": "chemical etching, by neutral molecules or atoms in a vacuum, with no ions, light or solvent", "equation": "(*GeH)(*Si)₂Si(OH) + H₂O(g) + H₂O(g) → (*Si)₂Si(OH)₂ + *GeH₂ + H₂O(g)", "notation": "A star marks an atom that is bound to the rest of the solid, a dot a dangling bond, and (g) one molecule or atom in the gas.", "surface": "Si₀.₅Ge₀.₅(100)-(2×1), with one H on each dimer atom. On the reacting Si atom, OH took the place of H.", "molecules": ["H₂O, water"], "series": [{"series": "A molecule breaks one of a surface atom's bonds (the etchant: H₂O; the surface: Si₀.₅Ge₀.₅(100)-(2×1), with one H on each dimer atom; the site: 6; the bond: to *GeH (a dimer bond); the atom's end groups: (OH); the atom's bonds to the solid: 3)", "what_changes": "the proton's relay", "here": "H₂O"}, {"series": "A molecule breaks one of a surface atom's bonds (the etchant: H₂O; the proton's relay: H₂O; the surface: Si₀.₅Ge₀.₅(100)-(2×1), with one H on each dimer atom; the site: 6; the atom's end groups: (OH); the atom's bonds to the solid: 3; the kind of bond: one to the solid)", "what_changes": "the bond", "here": "to *GeH (a dimer bond)"}, {"series": "A molecule breaks one of a surface atom's bonds (the etchant: H₂O; the proton's relay: H₂O; the atom's end groups: (OH); the atom's bonds to the solid: 3; the kind of bond: one to the solid)", "what_changes": "the surface and its site, and where an atom has unlike bonds the one that breaks", "here": "Si₀.₅Ge₀.₅(100)-(2×1), with one H on each dimer atom; site 6; (*GeH)(*Si)₂Si(OH); bond to *GeH (a dimer bond)"}, {"series": "A molecule breaks one of a surface atom's bonds (the etchant: H₂O; the proton's relay: H₂O; the surface: Si₀.₅Ge₀.₅(100)-(2×1), with one H on each dimer atom; the site: 6; the atom's end groups at first: (OH); the kind of bond: one to the solid; the earlier steps' gas: H₂O)", "what_changes": "the number of earlier steps on that atom, and where an atom has unlike bonds the one that breaks", "here": "0, (*GeH)(*Si)₂Si(OH), bond to *GeH (a dimer bond)"}], "method": {"slab": "The slab was cut from the bulk crystal, with 7 atomic layers and an H-capped back. The lowest 2 layers and their H are held. For this record DFT relaxed all but the 32 held atoms of the slab's 81 (Ge₂₈Si₂₈H₂₄O), in a periodic cell of 11.07 by 11.07 Å at 90° (1.22 nm²) that is 27.5 Å high. The cell's sides and the held atoms' places were set beforehand, with our DFT code, another plane-wave PAW code.", "dft": "Plane-wave PAW DFT in VASP 6.6.1, with a cutoff of 500 eV, a 2×2 mesh of k-points shifted from Γ by 0.5 and 0.5 of a step, Gaussian smearing of 0.01 eV and a dipole correction. Each gas is one molecule in a box, at the same cutoff. The PAW datasets are VASP's Ge_GW, Ge_d, H_GW, O_GW_new and Si, whose projectors are applied in real space on slabs. Of an element's two, the one with the d shell as valence is for its atoms in the bonds that the search named, those that leave, those bound to N, O or F before the step, and a gas's. Structures were converged on r²SCAN+rVV10's own forces, to 0.03 eV/Å unless a doubt says otherwise, by our optimiser, in which a learned potential only chooses the next point. Each energy is then a single point from a fresh start, with its total moment held at a whole number. Where a closed shell on a slab had orbitals that polarise easily, or a narrow gap, a start with opposed moments was tried too, and a triplet if that won, if the gap was narrow or, in r²SCAN+rVV10, if one atom had filled and empty levels close together. A molecule with a small gap was tried at other total moments. Other methods began from r²SCAN+rVV10's moments, and on a slab kept an open shell's total. The lowest state is given, and that search can miss a lower one. The values in HSE06-D3(BJ), rev-vdW-DF2 and RPBE are such single points on r²SCAN+rVV10's structures, and not those methods' own minima or saddles. RPBE has no dispersion term, so can put a state that dispersion binds, as it does a large adsorbed molecule, far too high. Short launches in RPBE start each run, seed its spins, and print the charges of r²SCAN+rVV10's orbitals, which they then hold still. Their energies and forces, of which VASP can warn, aren't used. HSE06's exact exchange is on VASP's coarser grid (PRECFOCK = Fast), which by an estimate puts about 1% of such cases off by 0.02 to 0.05 eV, or over 10% of a small value.", "search": "Paths were searched with the potential PET-MAD (PET-MAD-S 1.6, learned from r²SCAN without spin), with D3(BJ) added. From 1 choice of reacting atoms it relaxed 179 poses with the bonds half made, tried to climb from 26 of them to saddles, and drove the bonds from 16 other starts, and found 11 paths, repeats included. 4 of the lowest paths were then tried in DFT. The record gives one that runs downhill from the gas if there is one, and otherwise the lowest, preferring those without side reactions. Each saddle has a negative curvature in DFT, and was followed down on both sides. A lower path, or another reaction altogether, may exist. Any barrier between the gas and the path's start wasn't searched for in DFT. Beside those counts, a second search from 40 new starts, with another learned potential, offered DFT two further paths. The path that is given came from it. The lowest product was also sought by a second search, from new starts. Adsorbed forms were then sought again, by 236 relaxations on PET-MAD, this time also keeping those in which a proton passes to a base. DFT relaxed 1 of the new forms.", "clusters": "A value “on a cluster” is the slab's in HSE06-D3(BJ), plus the named method's less HSE06-D3(BJ)'s on H18Ge3O3Si6, which is cut from each structure around the reacting atoms, with H on its 12 cut bonds. A gas is its own cluster. Those runs are PySCF's, all-electron and scalar-relativistic (X2C), with density fitting and no counterpoise correction. The functionals are in x2c-TZVPPall with added diffuse functions, and the VV10 and rVV10 terms are evaluated on densities that were converged without them. Whatever the cluster leaves out, such as most of a molecule's binding by dispersion, stays the hybrid's. As a test of the cut, the change from r²SCAN+rVV10 to HSE06-D3(BJ) in the barrier differs by 0.01 eV between cluster and slab, or 1% of that value. In six steps of deposition, ωB97M-V's values on a cluster lay a mean 0.07 eV (6%) from its values on the whole slab in our DFT code, mostly binding more, and 0.19 eV (25%) for one adsorption.", "zero_point_terms": "They are harmonic, from the vibrations of 15 atoms at and around the reacting bonds, with all the others held. DFT's are from central differences of 0.03 Å, which soften the turning of an X–H, so that a free H₂'s or HF's reads up to about 200i cm⁻¹. "}, "known_errors": ["Where 17 saddles from the same search were set against experiments, mostly for small molecules on silicon and metals, r²SCAN+rVV10's energy from the gas was off by 0.38 eV on average (70% of their mean size), and too low in 16. Against seven measured activation energies of eliminations from silanes, halodisilanes and germanes in the gas, r²SCAN+rVV10 with zero-point terms was off by 0.18 eV on average (8%), and missed our mark on the changes between like reactions (0.28 eV off, or about 100% of their mean size). On those molecules ωB97M-V (7%) and CCSD(T) (5%) met our marks. The highest step of one atom's removal didn't predict the measured activation energies of eight whole etches of Si and SiO₂, and missed our mark. Three of those, all by halogens or their atoms, had a stage for which no path to a stable product was found, and the other five were off by 0.8 eV on average (about 80%). These checks, and any counts of repeated searches, are from calculations in our DFT code, another code. The quickest 26 of 28 steps that were searched afresh in both codes had the same sort of outcome, though in one a search found only a part of the path. Their r²SCAN+rVV10 barriers and other energies differed by a mean 0.018 eV (under 2%), and by at most 0.05 eV but for two reaction energies (0.13 and 0.28 eV), whose searches probably found different products. The other 2 weren't compared.", "In a random 44 steps with a whole barrier, a harder search from another seed moved that by a mean 0.04 eV (3%), and lowered no highest saddle by over 0.05 eV, but in two it found only a barrier 0.3 or 0.5 eV (5 or 48%) higher. Of eight with a partial or stray path, it lowered one by 1.05 eV (75% of those barriers' mean). Of 11 with no barrier, it gave a saddle in one. ", "Energies are electronic ones, extrapolated to no smearing, with no zero-point, thermal or entropy terms and no spin–orbit coupling. They hold for this slab and coverage, and the slab's size wasn't varied for this case.", "A lower adsorbed form may still lie nearby. "], "doubts": ["The alloy is one random arrangement, with each layer half Ge and every dimer Si–Ge, whereas Ge gathers at a real face.", "Some of these results are doubtful; see the notes after them."], "reacting_bonds": {"mechanism_searched": "The reacting Si atom gains OH, and the Ge atom from which it parts gains H. The proton goes by way of a second H₂O, which takes it and gives up one of its own.", "site_and_mechanism": "by a relay", "bonds_to_form": ["Si55–O82", "O85–H83", "Ge54–H86"], "bonds_to_break": ["O82–H83", "O85–H86", "Si55–Ge54"]}, "outcome": "One saddle was found on the path.", "values": [{"quantity": "barrier", "definition": "The energy of the saddle less that of the adsorbed complex. The path itself starts 0.24 eV above the latter, and no barrier between those two was calculated.", "eV": {"r²SCAN+rVV10": 0.95, "HSE06-D3(BJ)": 1.01, "rev-vdW-DF2": 0.92, "RPBE": 1.4, "ωB97M-V on a cluster": 0.99}, "agreement": "The slab's 3 methods with dispersion span 0.09 eV, or 9% of r²SCAN+rVV10's value.", "zero_point_term_to_add_eV": {"r²SCAN+rVV10": -0.05}}, {"quantity": "saddle's energy from the gas", "definition": "The energy of the saddle less that of the reactants apart. It's negative where the saddle lies below the gas's level.", "eV": {"r²SCAN+rVV10": 0.03, "HSE06-D3(BJ)": 0.18, "rev-vdW-DF2": 0.08, "RPBE": 1.04, "ωB97M-V on a cluster": 0.18}, "agreement": "The slab's 3 methods with dispersion agree on the sign, and span 0.15 eV.", "zero_point_term_to_add_eV": {"r²SCAN+rVV10": 0.14}}, {"quantity": "reverse barrier", "definition": "The energy of the saddle less that of the path's end.", "eV": {"r²SCAN+rVV10": 1.38, "HSE06-D3(BJ)": 1.36, "rev-vdW-DF2": 1.26, "RPBE": 1.35, "ωB97M-V on a cluster": 1.51}, "agreement": "The slab's 3 methods with dispersion span 0.12 eV, or 9% of r²SCAN+rVV10's value.", "zero_point_term_to_add_eV": {"r²SCAN+rVV10": 0.07}}, {"quantity": "adsorption energy", "definition": "The energy of the adsorbed complex less that of the reactants apart. It's negative where the gas binds, before it reacts. Only places near the reacting sites were searched.", "eV": {"r²SCAN+rVV10": -0.92, "HSE06-D3(BJ)": -0.83, "rev-vdW-DF2": -0.84, "RPBE": -0.36, "ωB97M-V on a cluster": -0.81}, "agreement": "The slab's 3 methods with dispersion agree on the sign, and span 0.09 eV, or 10% of r²SCAN+rVV10's value. RPBE, without dispersion, has the same sign as r²SCAN+rVV10.", "zero_point_term_to_add_eV": {"r²SCAN+rVV10": 0.19}}, {"quantity": "reaction energy", "definition": "The energy of the products apart less that of the reactants apart. It's negative where the step releases energy. The surface after was relaxed from this path's end, and may not be in its lowest form.", "eV": {"r²SCAN+rVV10": -1.03, "HSE06-D3(BJ)": -0.89, "rev-vdW-DF2": -0.89, "RPBE": -0.34, "ωB97M-V on a cluster": -1.06}, "agreement": "The slab's 3 methods with dispersion agree on the sign, and span 0.14 eV, or 14% of r²SCAN+rVV10's value. RPBE, without dispersion, has the same sign as r²SCAN+rVV10.", "zero_point_term_to_add_eV": {"r²SCAN+rVV10": 0.0}}, {"quantity": "reaction energy before anything leaves", "definition": "The energy of the path's end less that of the reactants apart.", "eV": {"r²SCAN+rVV10": -1.36, "HSE06-D3(BJ)": -1.18, "rev-vdW-DF2": -1.18, "RPBE": -0.31, "ωB97M-V on a cluster": -1.34}, "agreement": "The slab's 3 methods with dispersion agree on the sign, and span 0.18 eV, or 13% of r²SCAN+rVV10's value. RPBE, without dispersion, has the same sign as r²SCAN+rVV10.", "zero_point_term_to_add_eV": {"r²SCAN+rVV10": 0.08}}, {"quantity": "desorption energy of what leaves", "definition": "The energy of the products apart less that of the path's end. It includes the surface's relaxation afterwards, and no barrier to it was searched for.", "eV": {"r²SCAN+rVV10": 0.33, "HSE06-D3(BJ)": 0.29, "rev-vdW-DF2": 0.3, "RPBE": -0.03, "ωB97M-V on a cluster": 0.27}, "agreement": "The slab's 3 methods with dispersion agree on the sign, and span 0.04 eV, or 12% of r²SCAN+rVV10's value.", "zero_point_term_to_add_eV": {"r²SCAN+rVV10": -0.08}}], "rate_constants": {"about": "log₁₀ of rates in s⁻¹ over one saddle at one site, by harmonic transition-state theory. Each takes its method's energies, and r²SCAN+rVV10's quantum vibrations of the atoms that the zero-point terms cover, with those under 50 cm⁻¹ raised to that. The spread is that of the methods with dispersion. It isn't the whole error, since tunnelling, other paths, anharmonic motion and the other atoms' entropy are left out. None is given where a barrier is too low for the theory, or from a molecule that the method binds by under 3kT. They haven't been checked against measurements, and aren't rates of growth or etching.", "tables": [{"of": "From the adsorbed complex over the saddle. The molecule can desorb instead, so this doesn't rank gases by how readily they react.", "rates": [{"celsius": 25, "log10_per_second": {"r²SCAN+rVV10": -3.7, "HSE06-D3(BJ)": -4.8, "rev-vdW-DF2": -3.2, "RPBE": -11.3, "ωB97M-V on a cluster": -4.4}, "spread_in_decades": 1.6}, {"celsius": 250, "log10_per_second": {"r²SCAN+rVV10": 2.7, "HSE06-D3(BJ)": 2.0, "rev-vdW-DF2": 3.0, "RPBE": -1.7, "ωB97M-V on a cluster": 2.3}, "spread_in_decades": 1.0}, {"celsius": 600, "log10_per_second": {"r²SCAN+rVV10": 6.0, "HSE06-D3(BJ)": 5.6, "rev-vdW-DF2": 6.2, "RPBE": null, "ωB97M-V on a cluster": 5.8}, "spread_in_decades": 0.6}]}, {"of": "Backwards from the path's end over the saddle. The molecule can desorb instead, so this doesn't rank gases by how readily they react.", "rates": [{"celsius": 25, "log10_per_second": {"r²SCAN+rVV10": -12.8, "HSE06-D3(BJ)": -12.4, "rev-vdW-DF2": -10.7, "RPBE": null, "ωB97M-V on a cluster": -15.0}, "spread_in_decades": 4.3}, {"celsius": 250, "log10_per_second": {"r²SCAN+rVV10": -2.5, "HSE06-D3(BJ)": -2.2, "rev-vdW-DF2": -1.3, "RPBE": null, "ωB97M-V on a cluster": -3.7}, "spread_in_decades": 2.4}, {"celsius": 600, "log10_per_second": {"r²SCAN+rVV10": 2.9, "HSE06-D3(BJ)": null, "rev-vdW-DF2": null, "RPBE": null, "ωB97M-V on a cluster": null}}]}]}, "notes": ["A separate search over sites and conformers found no product of this equation alone that lies more than 0.05 eV below this path's.", "The first search's path had its top at +0.03 eV from the reactants apart in r²SCAN+rVV10, and a saddle at which none of the step's bonds was clearly changing. So the search was repeated from another seed. That gave a path whose saddles and end reach +0.03 eV, and whose reaction energy, with any further reactions, is -1.03 eV. It was less sound or not clearly better, so this record gives the first. The first's reaction energy is -1.03 eV."], "states": {"about": "All of these are r²SCAN+rVV10's, unless a key names another method. An atom's number is its place in the cell, and a bonded neighbour is any atom within about 1.3 times the sum of the covalent radii, which at a saddle can be a mere contact. Energies count from the surface before the step, with any arriving gas far away. An imaginary wavenumber is from DFT's curvature along a direction that the optimiser's model gave, so its size is roughly a lower limit. Stiff vibrations are the harmonic ones above 1300 cm⁻¹, of the atoms around the reacting bonds alone. A slab's gap and edges are those of the whole thin slab at its k-points, surface states and underside included, so they aren't the material's own. Those points omit Γ, so they can overstate even the slab's gap, and serve only to compare states. Where a molecule has no bound empty level, its LUMO is a state of its box. The dipole is the whole cell's, and is positive where its positive end is on top. Bader's charges are left out where their basins were doubtful, and on a slab with covalent bonds between like atoms, where their signs can mislead. Hirshfeld's are on another scale, and are usually several times smaller. ", "in_order": [{"state": "the surface before the step", "is": "a minimum", "lengths_Å": {"Si55–Ge54": 2.47}, "stiff_vibrations_per_cm": [2048, 3802], "bonded_neighbours_Å": {"Ge54": "H78 1.54, Si43 2.40, Si55 2.47, Ge46 2.44", "Si55": "O80 1.66, Si47 2.35, Si48 2.36, Ge54 2.47"}, "hirshfeld_charges_e": {"Ge54": 0.04, "Si55": 0.17}, "gap_eV": {"r²SCAN+rVV10": 1.62, "HSE06-D3(BJ)": 2.01}, "band_edges_from_the_vacuum_eV": {"r²SCAN+rVV10": {"highest_filled": -4.98, "lowest_empty": -3.36}, "HSE06-D3(BJ)": {"highest_filled": -5.2, "lowest_empty": -3.19}}, "dipole_e_Å": 0.06}, {"state": "the first arriving gas", "is": "a molecule of H₂O", "lengths_Å": {"O82–H83": 0.96}, "stiff_vibrations_per_cm": [1629, 3778, 3882], "bonded_neighbours_Å": {"O82": "H83 0.96, H84 0.96", "H83": "O82 0.96"}, "hirshfeld_charges_e": {"O82": -0.31, "H83": 0.15}, "homo_lumo_gap_eV": {"r²SCAN+rVV10": 7.19, "HSE06-D3(BJ)": 7.95}}, {"state": "the second arriving gas", "is": "a molecule of H₂O", "lengths_Å": {"O85–H86": 0.96}, "stiff_vibrations_per_cm": [1629, 3778, 3882], "bonded_neighbours_Å": {"O85": "H86 0.96, H87 0.96", "H86": "O85 0.96"}, "hirshfeld_charges_e": {"O85": -0.31, "H86": 0.15}, "homo_lumo_gap_eV": {"r²SCAN+rVV10": 7.19, "HSE06-D3(BJ)": 7.95}}, {"state": "the adsorbed complex", "is": "a minimum off the path, the lowest that was found with the gas whole, which may lie at another site", "energy_eV": -0.92, "lengths_Å": {"O85–H83": 2.78, "O82–H83": 0.97, "O85–H86": 0.98, "O85–H81": 1.74, "H83–O80": 2.02}, "stiff_vibrations_per_cm": [1625, 1642, 2057, 3282, 3487, 3610, 3819, 3836], "bonded_neighbours_Å": {"O80": "H81 0.99, Si55 1.66", "H81": "O80 0.99", "O82": "H84 0.96, H83 0.97", "H83": "O82 0.97", "O85": "H87 0.96, H86 0.98", "H86": "O85 0.98"}, "hirshfeld_charges_e": {"O80": -0.29, "H81": 0.11, "O82": -0.26, "H83": 0.12, "O85": -0.25, "H86": 0.12}, "gap_eV": {"r²SCAN+rVV10": 1.63, "HSE06-D3(BJ)": 2.02}, "dipole_e_Å": 0.17}, {"state": "the path's start", "is": "a minimum", "energy_eV": -0.68, "lengths_Å": {"Si55–O82": 3.34, "O85–H83": 1.94, "Ge54–H86": 3.4, "O82–H83": 0.97, "O85–H86": 0.96, "Si55–Ge54": 2.46}}, {"state": "the saddle", "is": "a saddle", "energy_eV": 0.03, "lengths_Å": {"Si55–O82": 1.79, "O85–H83": 1.42, "Ge54–H86": 2.5, "O82–H83": 1.06, "O85–H86": 0.98, "Si55–Ge54": 3.57}, "angles_deg": {"H83–O82–Si55": 125, "Ge54–Si55–O82": 68, "O82–H83–O85": 175, "H86–O85–H83": 97, "O85–H86–Ge54": 138, "Si55–Ge54–H86": 80}, "stiff_vibrations_per_cm": [1567, 1638, 1881, 2087, 3479, 3634, 3651, 3676], "bonded_neighbours_Å": {"Ge54": "H78 1.58, Si43 2.39, Ge46 2.45", "Si55": "O80 1.66, O82 1.79, Si47 2.34, Si48 2.35", "O82": "H84 0.97, H83 1.06, Si55 1.79", "H83": "O82 1.06", "O85": "H87 0.97, H86 0.98", "H86": "O85 0.98"}, "hirshfeld_charges_e": {"Ge54": -0.09, "Si55": 0.28, "O82": -0.15, "H83": 0.12, "O85": -0.19, "H86": 0.14}, "gap_eV": {"r²SCAN+rVV10": 1.62, "HSE06-D3(BJ)": 2.01}, "dipole_e_Å": 0.34}, {"state": "the path's end", "is": "a minimum", "energy_eV": -1.36, "lengths_Å": {"Si55–O82": 1.66, "O85–H83": 0.97, "Ge54–H86": 1.52, "O82–H83": 1.81, "O85–H86": 2.78, "Si55–Ge54": 4.34}, "stiff_vibrations_per_cm": [1629, 2040, 2140, 3569, 3736, 3766, 3824], "bonded_neighbours_Å": {"Ge54": "H86 1.52, H78 1.54, Si43 2.39, Ge46 2.43", "Si55": "O80 1.64, O82 1.66, Si48 2.35, Si47 2.36", "O82": "H84 0.96, Si55 1.66", "H83": "O85 0.97", "O85": "H87 0.96, H83 0.97", "H86": "Ge54 1.52"}, "hirshfeld_charges_e": {"Ge54": 0.11, "Si55": 0.29, "O82": -0.24, "H83": 0.1, "O85": -0.28, "H86": -0.05}, "gap_eV": {"r²SCAN+rVV10": 1.71, "HSE06-D3(BJ)": 2.1}, "dipole_e_Å": 0.05}, {"state": "the surface after the step", "is": "a minimum", "lengths_Å": {"Si55–O82": 1.65, "Ge54–H86": 1.53, "Si55–Ge54": 4.31}, "stiff_vibrations_per_cm": [2032, 2127, 3754, 3793], "bonded_neighbours_Å": {"Ge54": "H86 1.53, H78 1.55, Si43 2.39, Ge46 2.43", "Si55": "O80 1.65, O82 1.65, Si47 2.35, Si48 2.37", "O82": "H84 0.96, Si55 1.65", "H86": "Ge54 1.53"}, "hirshfeld_charges_e": {"Ge54": 0.11, "Si55": 0.29, "O82": -0.28, "H86": -0.06}, "gap_eV": {"r²SCAN+rVV10": 1.72, "HSE06-D3(BJ)": 2.11}, "band_edges_from_the_vacuum_eV": {"r²SCAN+rVV10": {"highest_filled": -5.02, "lowest_empty": -3.3}, "HSE06-D3(BJ)": {"highest_filled": -5.24, "lowest_empty": -3.12}}, "dipole_e_Å": 0.03}, {"state": "the leaving gas", "is": "a molecule of H₂O", "lengths_Å": {"O85–H83": 0.96}, "stiff_vibrations_per_cm": [1635, 3787, 3891], "bonded_neighbours_Å": {"H83": "O85 0.96", "O85": "H87 0.96, H83 0.96"}, "hirshfeld_charges_e": {"H83": 0.15, "O85": -0.31}, "homo_lumo_gap_eV": {"r²SCAN+rVV10": 7.19, "HSE06-D3(BJ)": 7.96}}]}, "structures": {"about": "Positions in Å of the reacting groups and the atoms that hold them, with the vacuum along +z. The minima and saddles are r²SCAN+rVV10's. The slab is periodic in its plane, so two bonded atoms may be printed a cell apart.", "the path's start": "Si43 4.09 9.77 13.82; Ge46 1.29 6.97 13.98; Si47 -1.30 9.60 13.97; Si48 1.45 12.35 13.81; Ge54 2.29 8.89 15.11; Si55 0.51 10.60 15.09; H78 2.77 8.64 16.56; O80 0.13 11.06 16.65; O82 -0.04 8.23 17.37; H83 0.72 7.76 17.76; H84 0.07 9.17 17.57; O85 2.07 6.40 18.05; H86 2.88 6.68 17.62; H87 1.71 5.71 17.47", "the saddle": "Si43 4.08 9.70 13.88; Ge46 1.39 7.02 13.97; Si47 -1.32 9.61 13.93; Si48 1.48 12.37 13.84; Ge54 2.49 8.71 15.37; Si55 -0.08 11.18 15.15; H78 3.46 7.76 16.17; O80 -1.10 12.33 15.77; O82 0.28 10.71 16.84; H83 0.27 9.71 17.21; H84 -0.27 11.29 17.40; O85 0.30 8.43 17.80; H86 1.10 8.10 17.36; H87 -0.42 7.86 17.47", "the path's end": "Si43 4.13 9.74 13.86; Ge46 1.30 6.93 14.00; Si47 -1.33 9.63 13.97; Si48 1.42 12.41 13.80; Ge54 3.06 8.09 15.22; Si55 -0.01 11.16 15.19; H78 4.15 7.00 15.34; O80 -0.90 12.14 16.16; O82 0.91 10.29 16.27; H83 0.38 8.80 17.15; H84 1.48 10.82 16.85; O85 0.17 7.90 17.48; H86 2.75 8.51 16.66; H87 -0.60 8.01 18.05"}, "notes_on_the_results": {"doubts": ["At the saddle none of the step's own bonds is clearly forming or breaking: each is either well beyond a bond's length or little changed by the unstable mode, in which H78 moves most. So it's either a very loose saddle or that of another motion on the way, such as a group's turning. Values that rest on it are this path's, and a better path may lie lower."]}, "run_times": ["relaxations with the learned potential PET-MAD and D3(BJ) (81 atoms): 44 s on 8 vCPUs (AMD EPYC).", "search for the step's paths with the learned potential PET-MAD and D3(BJ), 2 runs (87 atoms): 5,565 to 12,341 s each on 16 vCPUs (AMD EPYC).", "starts for a second search with the learned potential PET-MAD and D3(BJ), 2 runs (87 atoms): 332 to 428 s each on 8 vCPUs (AMD EPYC).", "searches for saddles and their ends with a learned potential, and not DFT, 2 runs (87 atoms): 142 to 183 s each on one shared H100.", "single points on a second search's paths with the learned potential PET-MAD and D3(BJ), 2 runs (87 atoms): 77 to 82 s each on 4 vCPUs (AMD EPYC).", "search for the lowest product with the learned potential PET-MAD and D3(BJ), 2 runs (84 to 87 atoms): 217 to 236 s each on 16 vCPUs (AMD EPYC, Intel Xeon).", "first guesses at the step's saddles with the learned potential PET-MAD and D3(BJ) (84 atoms): 321 s on 16 vCPUs (AMD EPYC).", "relaxations with a learned potential, and not DFT (84 atoms): 29 s on one shared H100.", "checks of the proposed structures with the learned potential PET-MAD and D3(BJ) (84 atoms): 18 s on 8 vCPUs (Intel Xeon).", "search for adsorbed complexes with the learned potential PET-MAD and D3(BJ), 2 runs (87 atoms): 628 to 1,054 s each on 16 vCPUs (AMD EPYC, Intel Xeon).", "single points of a molecule or a capped cluster in HSE06-D3(BJ), ωB97M-V, r²SCAN+rVV10, in a triple-zeta basis, in PySCF, 5 runs (24 to 30 atoms): 317 to 509 s each on 16 vCPUs (AMD EPYC, Intel Xeon).", "single points of a molecule or a capped cluster in HSE06-D3(BJ), ωB97M-V, r²SCAN+rVV10, in a triple-zeta basis, in PySCF, 2 runs (3 atoms): 12 s each on 8 vCPUs (AMD EPYC, Intel Xeon)."]}